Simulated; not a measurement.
{"formula": "BiHgI", "space_group": "C2/m", "property": "effective masses", "method": {"name": "r²SCAN+rVV10 without spin–orbit coupling or phonons, as the bare bands' conductivity masses, averaged over each edge's carriers at 300 K", "program": "The DFT code and BoltzTraP2 26.3.1", "known_error": "In our tests on two lead chalcogenides, of whose gaps spin–orbit coupling takes much, masses without it were about four times the measured ones or more."}, "notes": ["A carrier's mass is the harmonic mean over directions.", "The distance to the next band is the least at one k-point, among the states within 0.1 eV of the edge.", "Coordinates of k are in the reciprocal axes of the conventional cell.", "The remaining notes are on the crystal's structure and ground state.", "Without spin–orbit coupling, the gap in r²SCAN+rVV10 of a compound of Pb, Bi or Po can be far wider than the real one, as it is in PbTe and Bi₂Te₃.", "With spin–orbit coupling a gap in r²SCAN+rVV10 is usually too narrow, so it needn't be nearer the real one than the gap without."], "caution": "Some of these results are doubtful; see the notes after them.", "values": {"electron_mass_mₑ": 0.12, "electron_masses_by_direction_mₑ": {"normal to the ab plane": 0.072, "along b": 0.11, "along a": 0.5}, "electron_density_of_states_mass_mₑ": 0.15, "effective_density_of_conduction_states_at_300_K_per_cm3": 1.4e+18, "conduction_bottom_at": "zone-boundary point k = (1, 0, 0)", "distance_to_the_next_conduction_band_eV": 1.09, "hole_mass_mₑ": 0.71, "hole_masses_by_direction_mₑ": {"at 7° from the normal to the ab plane": 0.62, "along b": 0.63, "at 7° from a": 0.98}, "hole_density_of_states_mass_mₑ": 0.98, "effective_density_of_valence_states_at_300_K_per_cm3": 2.5e+19, "valence_top_at": "zone-boundary point k = (0, 0, 0.5)", "distance_to_the_next_valence_band_eV": 0.18}, "structure": {"cell": {"a": 14.064, "b": 4.317, "c": 8.028, "beta": 118.18}, "sites": [["Bi", "4i", 0.1659, 0, 0.46], ["Hg", "4i", 0.133, 0, 0.0895], ["I", "4i", 0.4001, 0, 0.1897]], "relaxed_in": "r²SCAN+rVV10", "starting_structure": "a calculated one from the Alexandria database"}, "ground_state": {"method": "r²SCAN+rVV10", "program": "dft", "energy_above_hull_meV_per_atom": 22, "magnetic_order": "none"}, "notes_on_the_results": {"notes": ["Spin–orbit coupling, which is left out, takes much of HSE06's gap, so the real masses may be far from these, and even several times lighter.", "Spin–orbit coupling may invert these bands, which would make these masses false.", "The remaining notes are on the crystal's structure and ground state.", "Spin–orbit coupling takes the ground state's density of states at the Fermi level from 0.00 to 0.02 per eV per atom."]}, "run_times": {"this_property": ["r²SCAN+rVV10 single point with band energies (6 atoms, 108 k-points, bands at 69 k-points): 18 s on 4 vCPUs (Intel Xeon).", "r²SCAN+rVV10 single point with band energies, 4 runs (6 atoms, 108 k-points): from 10 s (bands at 287 k-points) to 39 s (bands at 320 k-points) on 16 vCPUs (Intel Xeon), summing to 83 s.", "BoltzTraP2, band interpolation and Boltzmann transport (6 atoms, 4 bands, 584 irreducible k-points): 5 s on 4 vCPUs (Intel Xeon).", "Together these used 24 vCPU-minutes."]}}